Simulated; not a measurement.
{"formula": "MnRhSnO6", "space_group": "P4_2nm", "property": "electronic permittivity and Born charges", "method": {"name": "HSE06 perturbation theory, with the ions held, on the structure from r²SCAN+U (U = 1.7 eV on Mn), in its magnetic order", "program": "dft", "known_error": "In our tests of HSE06 on 15 magnetic insulators, beside four in which it gave no value or didn't finish, the electronic permittivity was typically 6% from the measured one, and no crystal's mean error was much over 10%, except in two compounds of Eu, whose values were 20 and 51% too high, but no tested crystal had a moment on a 4d or 5d metal."}, "notes": ["The indices and the reflectance, at normal incidence, hold well below the gap and above the vibrations, and the polarisability is by Clausius and Mossotti's relation. A single permittivity is a mean over directions, and the single index and the reflectance follow from the mean electronic permittivity. The principal indices are listed lowest first, and the birefringence is their spread.", "Tensors have x along a and y in the plane of a and b, and a Born tensor is that of the atom at its site's listed position, with a row for each direction of the field. An element's sites are numbered in the structure's order.", "The structure's stability wasn't tested in HSE06.", "The values leave out spin–orbit coupling.", "The remaining notes are on the crystal's structure and ground state.", "The magnetic orders were compared without spin–orbit coupling, which is strong on Rh, and can change which is lowest.", "r²SCAN+U can choose the wrong magnetic order, or give one to a crystal that really has none."], "caution": "Some of these results are doubtful; see the notes after them.", "structure": {"cell": {"a": 4.55, "c": 9.236}, "sites": [["Mn", "2a", 0, 0, 0], ["Rh", "2a", 0, 0, 0.3339], ["Sn", "2a", 0, 0, 0.6655], ["O", "4c", 0.1846, 0.1846, 0.1598], ["O", "4c", 0.1963, 0.1963, 0.8403], ["O", "4c", 0.2034, 0.2034, 0.4967]], "relaxed_in": "r²SCAN+U (U = 1.7 eV on Mn)", "starting_structure": "a calculated one from the Alexandria database"}, "values": {"electronic_permittivity": 7.42, "refractive_index": 2.72, "principal_refractive_indices": [2.691, 2.691, 2.79], "birefringence": 0.099, "reflectance_below_the_gap": 0.214, "electronic_polarisability_Å3_per_formula_unit": 15.6, "electronic_permittivity_tensor": [[7.24, 0, 0], [0, 7.24, 0], [0, 0, 7.78]], "born_charges_e": [{"site": "Mn", "mean": 5.15, "tensor": [[5.12, -0.74, 0], [-0.74, 5.12, 0], [0, 0, 5.23]]}, {"site": "Rh", "mean": 4.48, "tensor": [[4.47, -2.0, 0], [-2.0, 4.47, 0], [0, 0, 4.51]]}, {"site": "Sn", "mean": 4.96, "tensor": [[4.99, -0.48, 0], [-0.48, 4.99, 0], [0, 0, 4.92]]}, {"site": "O1", "mean": -2.31, "tensor": [[-1.86, -0.75, -0.2], [-0.75, -1.86, -0.2], [-0.11, -0.11, -3.23]]}, {"site": "O2", "mean": -2.58, "tensor": [[-2.89, -1.87, 0.39], [-1.87, -2.89, 0.39], [0.37, 0.37, -1.98]]}, {"site": "O3", "mean": -2.4, "tensor": [[-2.54, -1.38, -0.56], [-1.38, -2.54, -0.56], [-0.52, -0.52, -2.12]]}]}, "ground_state": {"method": "r²SCAN+U", "program": "dft", "energy_above_hull_meV_per_atom": 80, "magnetic_order": "ferrimagnetic"}, "notes_on_the_results": {"notes": ["Where the gap without exact exchange is narrow or closed, as it is here, HSE06's electronic permittivity can be far off.", "The remaining notes are on the crystal's structure and ground state.", "The crystal has moments on Rh, which has no U, and in our tests on such compounds so narrow a gap in r²SCAN+U was typically a seventh of HSE06's."]}, "run_times": {"this_property": ["HSE06 single point (18 atoms, 75 k-points, spin-polarised): 3.5 min on 16 vCPUs (Intel Xeon).", "HSE06 DFPT permittivity and Born charges with their ground state (18 atoms, 75 k-points, further k-points of its own for the field's response, spin-polarised): 12 min on 32 vCPUs (Intel Xeon).", "Together these used 7.5 vCPU-hours."]}}